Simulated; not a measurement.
{"material": "amorphous Si oxynitride with 18% N", "nominal_atomic_percent": {"N": 11.65, "O": 53.07, "Si": 35.28}, "how_its_cells_were_made": "The learned potential PET-MAD-S 1.6 cooled 6 melts of about 102 atoms (starting temperature 3800 to 4500 K) at 84 to 99 K/ps, with its pressure corrected to DFT's, to 45% of their starting temperature, and then to 300 K in a few ps. VASP, in r²SCAN+rVV10 without spin, then relaxed each glass's atoms and volume at 0 K. Springs kept the hot anions from pairing. So fast a quench leaves more disorder than a real glass has, and the composition may really crystallise or unmix.", "cell": "Number 4 of 6. One cell's values scatter about the glass's.", "atoms_in_the_cell": {"N": 12, "O": 54, "Si": 36}, "structure": {"method": "A learned potential's quench, last relaxed in r²SCAN+rVV10 by our DFT code.", "cubic_cell_side_angstrom": 11.405, "positions_angstrom": {"N": [[4.0, 2.17, 8.96], [5.57, 3.5, 2.37], [4.81, 10.06, 3.8], [1.23, 1.66, 4.17], [4.75, 10.63, 1.1], [7.51, 3.38, 0.42], [9.53, 6.24, 5.21], [3.58, 1.29, 2.53], [0.34, 4.08, 5.65], [7.05, 9.46, 2.15], [4.91, 4.46, 11.11], [0.46, 6.98, 5.28]], "O": [[3.42, 6.7, 10.7], [1.91, 3.51, 2.24], [7.57, 4.84, 3.53], [6.11, 0.36, 9.35], [9.78, 6.76, 10.13], [10.6, 9.77, 8.72], [4.4, 7.9, 2.75], [2.7, 9.13, 11.27], [2.63, 8.42, 4.8], [4.19, 10.78, 7.92], [9.68, 5.59, 7.79], [9.74, 9.07, 4.46], [6.27, 0.87, 2.44], [4.98, 1.97, 0.18], [2.06, 2.18, 6.73], [2.14, 4.5, 11.14], [0.8, 2.36, 10.44], [9.36, 10.63, 6.45], [2.57, 10.06, 2.7], [3.52, 0.01, 10.3], [3.56, 5.42, 1.7], [0.92, 7.52, 10.19], [11.16, 0.03, 10.78], [3.22, 6.12, 5.82], [9.84, 8.07, 6.85], [5.4, 8.52, 7.44], [7.23, 0.18, 0.3], [11.14, 6.66, 0.99], [6.82, 2.42, 4.5], [8.34, 1.71, 9.79], [4.99, 9.33, 10.01], [11.02, 5.31, 3.28], [5.56, 4.75, 5.03], [1.02, 1.22, 1.42], [4.01, 3.88, 6.88], [6.67, 7.39, 3.68], [11.28, 4.71, 9.77], [8.18, 0.05, 4.21], [8.68, 10.63, 9.96], [2.06, 6.13, 3.49], [10.02, 2.04, 0.51], [8.61, 2.18, 2.65], [7.41, 6.93, 6.91], [6.32, 3.19, 9.41], [9.73, 4.41, 1.33], [8.93, 6.73, 2.35], [8.69, 4.33, 9.65], [7.92, 9.16, 8.09], [2.05, 3.95, 8.64], [10.41, 9.0, 11.25], [7.29, 9.29, 5.58], [6.59, 5.88, 1.42], [3.31, 4.04, 4.24], [3.0, 8.4, 8.71]], "Si": [[8.61, 10.14, 5.06], [6.16, 4.38, 0.96], [10.93, 7.49, 11.02], [1.21, 3.85, 10.0], [3.91, 11.01, 2.59], [9.88, 5.33, 9.37], [10.23, 10.26, 10.25], [2.49, 7.92, 10.2], [4.97, 1.99, 1.83], [1.17, 2.69, 5.41], [4.38, 9.24, 8.48], [7.44, 6.3, 2.77], [3.49, 5.31, 0.1], [2.11, 6.9, 4.91], [9.44, 9.53, 7.65], [7.53, 1.35, 3.5], [3.99, 10.1, 11.11], [6.43, 10.75, 1.4], [7.74, 3.17, 10.14], [8.95, 6.5, 6.74], [0.07, 1.43, 0.14], [2.69, 4.76, 2.89], [6.93, 8.49, 6.97], [8.97, 3.0, 1.28], [4.02, 4.74, 5.53], [1.86, 1.9, 2.68], [5.86, 8.74, 3.06], [3.01, 2.98, 7.78], [7.54, 0.35, 10.14], [6.33, 3.88, 3.9], [10.38, 7.77, 5.21], [4.47, 0.5, 9.08], [10.21, 5.79, 2.0], [3.48, 8.99, 3.58], [4.94, 2.97, 10.24], [11.07, 5.38, 4.91]]}}, "density": {"method": "The volume that VASP's r²SCAN+rVV10 gave after the learned potential's quench.", "known_error": "It was 4% from the measured density (root mean square) in 45 oxide glasses and dense films.", "g_per_cm3": 2.29}, "thermal_conductivity": {"method": "Calculated by the harmonic theory of Allen and Feldman, in r²SCAN+rVV10 without spin, by our plane-wave PAW DFT code. That relaxed the cell's atoms again at its volume, to 0.003 eV/Å, and found its force constants by perturbation theory, at 500 eV and Γ. They were interpolated to 4×4×4 wavevectors, with the long-ranged forces of the Born charges. A mode's diffusivity sums its couplings to the others by the heat flux, and we gave that sum's delta function a Gaussian's standard deviation of 1.6 meV, which is four spacings of the lower half of the modes. The modes have Bose–Einstein statistics, and the structure is frozen at every temperature. Anharmonicity, the long free paths of sound waves, any electrons' heat and a film's interfaces are left out.", "known_error": "It usually reads low, and it failed its check on films. For about 55 bulk oxide glasses at room temperature, it gave a median 0.8 of the measured value, and 0.65 to 1.1 for eight in ten. About a quarter of those were measured as diffusivities, which we multiplied by our own heat capacities. For 19 oxide and nitride films the median was 0.8 too, but that range was 0.5 to 1.6, and it predicted the changes between one laboratory's films no better than assuming none. In–Zn and In–Ga–Zn oxides read 0.45 to 0.75, and no oxide of Hf or Zr could be checked. Other temperatures are nearly unchecked, and the cold values can be much lower still, as Si₃N₄'s was at 100 K.", "at_300_k_w_per_m_k": 0.856, "along_x_y_and_z_at_300_k_w_per_m_k": [0.876, 0.97, 0.721], "by_temperature_w_per_m_k": {"100 K": 0.392, "150 K": 0.566, "200 K": 0.692, "250 K": 0.785, "300 K": 0.856, "400 K": 0.954, "500 K": 1.02, "600 K": 1.06}}, "dielectric_response": {"method": "Perturbation theory in r²SCAN+rVV10 by our DFT code, on a shifted 2×2×2 mesh, with the ions' part from the harmonic modes at Γ. One soft mode can dominate that part in a cell.", "known_error": "These weren't themselves checked against measurements. In 356 oxide cells both constants were a median 2% above those of a method in VASP, whose static constant erred by about 25% against measured oxides. That one was 1.6 to 1.8 times too high for five of nine films with much La or Zr, and only 0.4 to 0.6 of the four highest measured constants, those of Nb₂O₅, SrTa₂O₆, LaLuO₃ and a bismuth borate.", "electronic_dielectric_constant": 2.37, "static_dielectric_constant": 4.26, "mean_born_charges_e": {"N": -1.9, "O": -1.65, "Si": 3.1}}, "run_times": ["r²SCAN+rVV10 relaxation, perturbation theory with a field and Allen–Feldman sums in our DFT code (102 atoms): 513 s on 16 vCPUs (AMD EPYC)."]}